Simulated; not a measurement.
{"formula": "Sc6RuZn3", "space_group": "P2_1/m", "property": "relaxed structure and formation energy", "method": {"name": "r²SCAN", "program": "dft", "known_error": "On alloys and other crystals with few anions or none in our tests, it missed measured formation enthalpies by 0.05 eV per atom and volumes by 1.5% on average. Its competing phases and elements may have used any of our builds. Put on one zero, their energies agreed within 0.13 meV per atom in nine of ten, but about one magnetic run in fifty ended in another state."}, "notes": ["A learned potential took the relaxation's first steps, and DFT finished it. No distortion of lower symmetry was looked for, except any that an order of spins or orbitals brings, so the crystal may be unstable against one.", "The hull is built from a list of measured and predicted phases of these elements, in the same method. Most of those were relaxed by a learned potential and then loosely by DFT, which in a few left the potential's cell as it was.", "In our tests the cohesive energies of 22 transition metals missed by 0.4 eV per atom on average, and a compound carries its elements' errors in proportion.", "The states at the Fermi level are averaged over about 0.1 eV.", "A label such as Sc1 counts that element's sites, in the structure's order.", "The formation energy is relative to hcp Sc (ferromagnetic in r²SCAN, unlike the real metal; the moments lower that metal by about 40 meV per Sc atom), hcp Ru and hcp Zn.", "Our list of phases has no other structure of this formula, so none was compared."], "structure": {"cell": {"a": 8.228, "b": 4.738, "c": 10.433, "beta": 109.11}, "sites": [["Sc", "2e", 0.0252, 0.25, 0.4099], ["Sc", "2e", 0.2662, 0.25, 0.0031], ["Sc", "2e", 0.3751, 0.25, 0.3404], ["Sc", "2e", 0.3842, 0.25, 0.6374], ["Sc", "2e", 0.6523, 0.25, 0.1728], ["Sc", "2e", 0.8302, 0.25, 0.834], ["Ru", "2e", 0.5409, 0.25, 0.9015], ["Zn", "2e", 0.093, 0.25, 0.7201], ["Zn", "2e", 0.7314, 0.25, 0.5299], ["Zn", "2e", 0.9809, 0.25, 0.1322]], "relaxed_in": "r²SCAN", "before_relaxation": {"source": "a calculated one from the Alexandria database", "space_group": "P2_1/m", "cell": {"a": 8.268, "b": 4.758, "c": 10.457, "beta": 108.97}, "sites": [["Sc", "2e", 0.0279, 0.25, 0.4097], ["Sc", "2e", 0.2667, 0.25, 0.004], ["Sc", "2e", 0.3742, 0.25, 0.3395], ["Sc", "2e", 0.3872, 0.25, 0.6362], ["Sc", "2e", 0.6516, 0.25, 0.1744], ["Sc", "2e", 0.8295, 0.25, 0.8316], ["Ru", "2e", 0.5415, 0.25, 0.9015], ["Zn", "2e", 0.0973, 0.25, 0.7201], ["Zn", "2e", 0.7302, 0.25, 0.5289], ["Zn", "2e", 0.9795, 0.25, 0.1293]]}}, "values": {"formation_energy_eV_per_atom": -0.373, "energy_above_hull_meV_per_atom": 32, "cohesive_energy_eV_per_atom": 3.86, "band_gap_eV": 0.0, "states_at_fermi_level_per_eV_per_atom": 0.41, "unenhanced_sommerfeld_coefficient_mJ_per_K2_per_mol_of_atoms": 0.96, "density_g_per_cm3": 4.9, "volume_Å3_per_atom": 19.21, "magnetic_order": "none", "dimensions_of_bonding": 3, "is_polar": false, "nearest_neighbours_Å": {"Sc–Ru": 2.63, "Sc–Zn": 2.74}, "neighbours": {"Sc1": "7 Zn at 2.74 to 3.10 Å and 5 Sc (3 at 3.13, 1 at 3.19 and 1 at 3.25 Å) [anticuboctahedron]", "Sc2": "3 Ru (1 at 2.79 and 2 at 2.84 Å), 4 Zn (1 at 2.83, 1 at 3.07 and 2 at 3.14 Å) and 7 Sc at 3.09 to 3.44 Å", "Sc3": "4 Zn (1 at 2.95, 2 at 3.00 and 1 at 3.26 Å) and 8 Sc at 3.05 to 3.34 Å", "Sc4": "1 Ru at 2.63 Å, 4 Zn (1 at 2.80, 2 at 2.91 and 1 at 3.39 Å) and 7 Sc (6 at 3.05 to 3.16 and 1 at 3.57 Å)", "Sc5": "3 Ru (1 at 2.67 and 2 at 2.82 Å), 4 Zn (1 at 2.87, 2 at 3.12 and 1 at 3.57 Å) and 7 Sc at 3.09 to 3.30 Å", "Sc6": "1 Ru at 2.69 Å, 5 Zn (3 at 2.79, 1 at 2.95 and 1 at 3.01 Å) and 6 Sc at 3.12 to 3.57 Å", "Ru": "8 Sc at 2.63 to 2.84 Å [cube]", "Zn1": "8 Sc at 2.74 to 3.12 Å and 3 Zn (1 at 2.99 and 2 at 3.00 Å)", "Zn2": "11 Sc at 2.91 to 3.57 Å and 1 Zn at 2.99 Å [anticuboctahedron]", "Zn3": "9 Sc at 2.79 to 3.26 Å and 2 Zn at 3.00 Å"}, "shortest_distances_of_other_pairs_Å": {"Ru–Ru": 3.35, "Ru–Zn": 3.55}, "lowest_mixture_of_other_formulas": [{"formula": "Sc2Zn", "space_group": "Pnma", "share_of_atoms": 0.4, "formation_energy_eV_per_atom": -0.295, "structure_is_from": "OQMD"}, {"formula": "Sc6RuZn5", "space_group": "Cmmm", "share_of_atoms": 0.4, "formation_energy_eV_per_atom": -0.465, "structure_is_from": "Alexandria"}, {"formula": "Sc2Ru", "space_group": "I4/mmm", "share_of_atoms": 0.2, "formation_energy_eV_per_atom": -0.506, "structure_is_from": "OQMD"}], "energy_above_that_mixture_meV_per_atom": 32}, "notes_on_the_results": {"notes": ["No lower state came from starting with parallel or opposed spins."]}, "run_times": {"relaxation_and_ground_state": ["The learned potential PET-MAD, first guess at the structure, which DFT may not use (20 atoms): 14 s on 4 vCPUs (Intel Xeon).", "r²SCAN single point (20 atoms, 32 k-points, spin-polarised): 2.5 min on 4 vCPUs (Intel Xeon).", "r²SCAN single point, 11 runs (20 atoms): from 12 s to 94 s (both of those: 96 k-points, spin-polarised, light settings) on 16 vCPUs, summing to 7.9 min.", "r²SCAN relaxation (20 atoms, 96 k-points, 6 steps): 17 s on 16 vCPUs (AMD EPYC).", "r²SCAN single point with band energies (20 atoms, 120 k-points, bands at 198 k-points): 26 s on 16 vCPUs (AMD EPYC).", "Together these used 2.5 vCPU-hours."]}}